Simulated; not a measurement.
{"formula": "Ta3VMo8", "space_group": "Immm", "property": "Bader charges", "method": {"name": "r²SCAN, with Bader's analysis of the density", "program": "our DFT code", "known_error": "In our tests on over 100 crystals, our DFT code's and VASP's mean charges of an element differed by 0.01 e in the median, and by about 0.3 e at most, in perchlorates, where our DFT code's match a calculation with all the electrons."}, "notes": ["A Bader charge is not an oxidation state: in a salt it's usually smaller, and in an alloy it also counts how the atoms share the space.", "Our own script averages the atoms' charges, and gives any maximum of the density on a bond between two like atoms of a non-metal or metalloid to those atoms.", "Electrons between the atoms, as in an electride, count as an atom's unless the density has a maximum there.", "The values leave out spin–orbit coupling."], "values": {"mean_charges_e": {"Ta": 0.55, "V": 0.75, "Mo": -0.3}, "mean_basin_volumes_Å3": {"Ta": 15.3, "V": 11.2, "Mo": 16.8}}, "structure": {"cell": {"a": 4.483, "b": 8.949, "c": 9.544}, "sites": [["Ta", "2a", 0, 0, 0], ["Ta", "4h", 0, 0.2483, 0.5], ["V", "2d", 0.5, 0, 0.5], ["Mo", "4i", 0, 0, 0.3322], ["Mo", "4j", 0.5, 0, 0.1721], ["Mo", "8l", 0, 0.2526, 0.1695]], "relaxed_in": "r²SCAN", "starting_structure": "a calculated one from the Alexandria database"}, "ground_state": {"method": "r²SCAN", "program": "our DFT code", "energy_above_hull_meV_per_atom": 15, "magnetic_order": "none"}, "run_times": {"this_property": ["Our DFT code, r²SCAN single point with Bader charges (12 atoms, 540 k-points): 21 s on 16 vCPUs (AMD EPYC)."]}}